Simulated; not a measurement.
{"formula": "RaEuF5", "space_group": "C2/c", "property": "effective masses", "method": {"name": "r²SCAN without spin–orbit coupling or phonons, as the bare bands' conductivity masses, averaged over each edge's carriers at 300 K", "program": "The DFT code and BoltzTraP2 26.3.1"}, "notes": ["A carrier's mass is the harmonic mean over directions.", "The distance to the next band is the least at one k-point, among the states within 0.1 eV of the edge.", "Spin–orbit coupling on its heavy atoms can change the masses markedly.", "The moments are held in their order, which a real crystal may have lost at 300 K. Another order, even of nearly the same energy, can halve or double a heavy mass.", "Values are capped at 50 mₑ. A heavier mass is only rough, and the interpolation's noise can make it far too light.", "Coordinates of k are in the reciprocal axes of the conventional cell.", "The remaining notes are on the crystal's structure and ground state.", "Nearly all the compounds of Ra from which the hull is built are copies of like elements' compounds, so a missing competing phase is likelier than usual.", "r²SCAN puts Eu's filled 4f levels too high, which narrows the gap of a compound of divalent Eu or closes it, and its volume can be 5% too small. It also binds trivalent Eu too weakly, by about 0.6 eV for each Eu atom beyond its usual error, in our test against measurement.", "Beside the open 4f shell of trivalent Ce, Eu or Yb, the gap in r²SCAN usually opens at the 4f levels, and was 4 to 8 times too narrow in our tests on five oxides.", "With spin–orbit coupling a gap in r²SCAN is usually too narrow, so it needn't be nearer the real one than the gap without.", "r²SCAN can choose the wrong magnetic order, or give one to a crystal that really has none."], "caution": "Some of these results are doubtful; see the notes after them.", "values": {"electron_mass_mₑ": "over 50", "electron_masses_by_direction_mₑ": {"at 22° from [101]": "over 50", "at 6° from [10−1]": "over 50", "along b": "over 50"}, "electron_density_of_states_mass_mₑ": 33, "effective_density_of_conduction_states_at_300_K_per_cm3": 4.7e+21, "conduction_bottom_at": "zone-boundary point k = (0, 1, 0.5)", "distance_to_the_next_conduction_band_of_its_spin_eV": 3.74, "hole_mass_mₑ": "over 50", "hole_masses_by_direction_mₑ": {"at 6° from a": "over 50", "at 6° from the normal to the ab plane": "over 50", "along b": "over 50"}, "hole_density_of_states_mass_mₑ": 38, "effective_density_of_valence_states_at_300_K_per_cm3": 5.9e+21, "valence_top_at": "near k = (0.27, 0.05, 0.24)", "distance_to_the_next_valence_band_of_its_spin_eV": 0.0}, "structure": {"cell": {"a": 4.531, "b": 16.647, "c": 6.057, "beta": 92.57}, "sites": [["Ra", "4e", 0, 0.1726, 0.25], ["Eu", "4e", 0, 0.4271, 0.25], ["F", "4e", 0, 0.885, 0.25], ["F", "8f", 0.0142, 0.3167, 0.0147], ["F", "8f", 0.2213, 0.4644, 0.5933]], "relaxed_in": "r²SCAN", "starting_structure": "a guess, made by putting other elements into another crystal's structure, with its cell estimated from like compounds, by learned potentials and a fit to DFT's volumes"}, "ground_state": {"method": "r²SCAN", "program": "dft", "energy_above_hull_meV_per_atom": 0, "magnetic_order": "antiferromagnetic", "kind_of_order_is_decided_in_this_method": false}, "notes_on_the_results": {"notes": ["Electrons, whose edge lies at the zone-boundary point k = (0, 1, 0.5): 210 mₑ at 22° from [101], 710 at 6° from [10−1] and 1400 along b, with a harmonic mean of 440. Their density-of-states mass, with all bands and valleys, is 32.6 mₑ. At the edge's own wavevector, the next band of its spin lies 3.75 eV higher. Among the states within 0.1 eV of the edge, that vertical distance falls to about 3.74 eV.", "Holes, whose edge lies at a point near k = (0.27, 0.05, 0.24): 84 mₑ at 6° from a, 290 at 6° from the normal to the ab plane and 3600 along b, with a harmonic mean of 190. Their density-of-states mass, with all bands and valleys, is 38.1 mₑ. At the edge's own wavevector, the next band of its spin lies 0.08 eV lower. Among the states within 0.1 eV of the edge, that vertical distance falls to zero.", "HSE06 puts the valence top at Γ, so the holes' masses may differ from these.", "The gap of these bands, 1.01 eV, is well under HSE06's, 5.26, so their edges may be other states than the real ones, or have other shapes.", "The remaining notes are on the crystal's structure and ground state.", "Its Eu has a moment of about 6 μB, which marks it as trivalent, or nearly so. The real trivalent ion has no moment in its ground state, since its orbital moment, which is left out here, cancels its spin. r²SCAN also puts its one empty majority-spin 4f level at or just above the Fermi level, which closes any real gap or makes it far too narrow.", "The magnetic order is undecided, since the lowest states are too close to rank with confidence.", "The gap depends on the order: in r²SCAN and on the same k-points, another state, with a net moment of 6.0 μB per formula unit, has a gap that is 0.07 eV narrower."], "on_the_method": {"known_error": "We have no test on magnets or on bands as narrow as its electrons' and holes', whose masses depend strongly on the functional, and whose real carriers often hop as small polarons."}}, "run_times": {"this_property": ["r²SCAN single point with band energies, 5 runs (14 atoms, 162 k-points, spin-polarised): from 90 s (bands at 78 k-points) to 2.2 min (bands at 320 k-points) on 16 vCPUs (AMD EPYC), summing to 9.1 min.", "BoltzTraP2, band interpolation and Boltzmann transport (14 atoms, 8 bands, 78 irreducible k-points): 5 s on 4 vCPUs (AMD EPYC).", "Together these used 2.4 vCPU-hours."]}}